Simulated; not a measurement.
{"formula": "MgZn2F6", "space_group": "P4_2/mnm", "property": "orbital make-up of the electronic states", "method": {"name": "r²SCAN, with Löwdin's projections of the states", "program": "our DFT code", "known_error": "In our tests on 61 crystals, our DFT code and VASP agreed within 0.05 eV on a centre and 1 point on a share nine times in ten, but another choice of orbitals often changes a share by 10 to 60% of itself, and typically moves a centre by 0.1 eV, or by 0.3 for an early metal's d and 0.7 for a metal's p."}, "notes": ["Our DFT code projects the states on free atoms' orbitals, made orthogonal by Löwdin's method, and our own script averages over energy, so counts and shares are approximate.", "A shell's centre is the mean energy of the middle 80% of its filled states, over all its element's atoms, and its marks are the means around their 10% and 90% points. Its count includes its share of the bonds, so a formally empty shell has one too.", "What a shell has below the lowest energy that is counted, as in the 2s bands of N, O and F, is left out, so its count can be short.", "In our tests against measurement (in arXiv:1505.05245 and arXiv:2007.11150), r²SCAN put the d states of Zn and Cd 1.6 to 3.2 eV too high.", "Energies are from the valence-band top, and states are counted down to −12 eV, or −17 for Zn 3d. A shell may have gaps between its marks, so its centre is a mean and needn't be a level. Weight in a distant band can pull a mark far out, and the centre too.", "The shares of the highest filled and the lowest empty state are means over any states that are degenerate with them. Those within 0.3 eV can differ, since a flatter band nearby can outweigh that state.", "The remaining notes are on the crystal's structure and ground state.", "The gap of a halide in r²SCAN is typically 25 to 35% too narrow, by our tests."], "caution": "Some of these results are doubtful; see the notes after them.", "values": {"filled_shells": {"Zn 3d": {"electrons_per_atom": 10.0, "centre_eV": -2.74, "lower_mark_eV": -4.5, "upper_mark_eV": -0.7}, "F 2p": {"electrons_per_atom": 5.8, "centre_eV": -2.67, "lower_mark_eV": -4.7, "upper_mark_eV": -0.9}}, "shares_within_0.3_eV_of_the_valence_band_top_percent": {"F 2p": 57, "Zn 3d": 42, "the rest": 1}, "shares_within_0.3_eV_of_the_conduction_band_bottom_percent": {"F 2p": 4, "the rest": 96}, "shares_of_the_highest_filled_state_percent": {"F 2p": 59, "Zn 3d": 40}, "shares_of_the_lowest_empty_state_percent": {"F 2p": 2, "the rest": 98}}, "structure": {"cell": {"a": 4.677, "c": 9.3}, "sites": [["Mg", "2a", 0, 0, 0], ["Zn", "4e", 0, 0, 0.3336], ["F", "4f", 0.2996, 0.2996, 0], ["F", "8j", 0.3046, 0.3046, 0.3365]], "relaxed_in": "r²SCAN", "starting_structure": "a calculated one from the Alexandria database"}, "ground_state": {"method": "r²SCAN", "program": "our DFT code", "energy_above_hull_meV_per_atom": 2, "magnetic_order": "none"}, "notes_on_the_results": {"notes": ["The rest of the states lies in shells that aren't named, such as most elements' outer s, or in no orbital, as between the atoms. At the conduction-band bottom it is so large that the named shells are a poor description. Most metals' empty p shells aren't projected on, so their neighbours' counts and shares take in part of that weight."]}, "run_times": {"this_property": ["Our DFT code, r²SCAN single point with density of states (18 atoms, 108 k-points, 864-point k-mesh for the density of states): 12 s on 16 vCPUs (AMD EPYC)."]}}